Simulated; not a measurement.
{"formula": "CaRh2Al9", "space_group": "I4_1/amd", "property": "electric field gradients and quadrupole couplings", "method": {"name": "r²SCAN", "program": "dft", "known_error": "In our tests on 74 crystals, 83 quadrupole couplings of various elements lay typically 10% from the measured ones, and within 25% four times in five, though small ones can be far off."}, "notes": ["The gradients are for atoms at rest. Vzz is the tensor's principal value of largest size. A coupling is the size of eQVzz/h, for the isotope's tabulated quadrupole moment Q (Stone, IAEA, INDC(NDS)-0833, 2021). A site's number counts its element's sites in the structure's order."], "caution": "Some of these results are doubtful; see the notes after them.", "structure": {"origin_choice": 2, "cell": {"a": 10.76, "c": 6.849}, "sites": [["Ca", "4a", 0, 0.75, 0.125], ["Rh", "8d", 0, 0, 0.5], ["Al", "4b", 0, 0.25, 0.375], ["Al", "32i", 0.1226, 0.0502, 0.1854]], "relaxed_in": "r²SCAN", "starting_structure": "a calculated one from the Alexandria database"}, "values": {"sites": {"Ca": {"Vzz_1e21_V_per_m2": -1.06, "asymmetry": 0.0, "isotope": "43Ca", "quadrupole_coupling_size_MHz": 1.05, "highest_NQR_line_MHz": 0.224}, "Rh": {"Vzz_1e21_V_per_m2": 2.81, "asymmetry": 0.86}, "Al1": {"Vzz_1e21_V_per_m2": 0.09, "asymmetry": 0.0, "Vzz_axis": "along c", "isotope": "27Al", "quadrupole_coupling_size_MHz": 0.303, "highest_NQR_line_MHz": 0.091}, "Al2": {"Vzz_1e21_V_per_m2": -1.72, "asymmetry": 0.33, "Vzz_axis": "towards a neighbouring Al", "isotope": "27Al", "quadrupole_coupling_size_MHz": 6.08, "highest_NQR_line_MHz": 1.79}}}, "ground_state": {"method": "r²SCAN", "program": "dft", "energy_above_hull_meV_per_atom": 43, "magnetic_order": "none"}, "notes_on_the_results": {"notes": ["By Löwdin's projections, Al1's p orbital along the axis of Vzz holds 0.78 electrons, and the two across it 0.71 each on average; Al2's p orbital along the axis of Vzz holds 0.79 electrons, and the two across it 0.72 each on average. These counts move charge from anions to cations, so they compare only between sites with like neighbours, and to about 0.03 electron. In our tests an imbalance of under 0.2 electron followed the gradient poorly.", "At Ca and Rh, a coarser mesh of k-points may change the gradient by up to a quarter, or by 0.04 × 10²¹ V/m² where it is small.", "Where the asymmetry is near 1, Vzz's sign and axis say little."]}, "run_times": {"this_property": ["r²SCAN single point with electric field gradients, 2 runs (24 atoms): 11 s (500 k-points) and 11 s (256 k-points) on 16 vCPUs (AMD EPYC).", "r²SCAN single point (24 atoms, 256 k-points): 12 s on 16 vCPUs (AMD EPYC).", "Together these used 9.1 vCPU-minutes."]}}